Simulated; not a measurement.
{"formula": "V2Pd5Pt4", "space_group": "P2/m", "property": "orbital make-up of the electronic states", "method": {"name": "r²SCAN, with Löwdin's projections of the states", "program": "our DFT code", "known_error": "In our tests on 61 crystals, our DFT code and VASP agreed within 0.05 eV on a centre and 1 point on a share nine times in ten, but another choice of orbitals often changes a share by 10 to 60% of itself, and typically moves a centre by 0.1 eV, or by 0.3 for an early metal's d and 0.7 for a metal's p."}, "notes": ["Our DFT code projects the states on free atoms' orbitals, made orthogonal by Löwdin's method, and our own script averages over energy, so counts and shares are approximate.", "A shell's centre is the mean energy of the middle 80% of its filled states, over all its element's atoms, and its marks are the means around their 10% and 90% points. Its count includes its share of the bonds, so a formally empty shell has one too.", "Energies are from the Fermi level, and states are counted down to −12 eV, or −17 for V 3d. A shell may have gaps between its marks, so its centre is a mean and needn't be a level. Weight in a distant band can pull a mark far out, and the centre too.", "Densities of states are of both spins, and are converged to about 5%, except beside narrow peaks and in dips. Those at the Fermi level are averaged over about 0.1 eV, so beside a steep edge they take in its tail.", "The rest of the states lies in shells that aren't named, such as most elements' outer s, or in no orbital, as between the atoms. Most metals' empty p shells aren't projected on, so their neighbours' counts and shares take in part of that weight.", "These states are calculated without spin–orbit coupling, which would split Pt 5d."], "caution": "The crystal's structure or ground state is in some doubt; see the notes after the results.", "structure": {"cell": {"a": 6.864, "b": 2.718, "c": 8.887, "beta": 93.79}, "sites": [["V", "2m", 0.4276, 0, 0.3578], ["Pd", "1a", 0, 0, 0], ["Pd", "2m", 0.0558, 0, 0.3088], ["Pd", "2m", 0.3243, 0, 0.8412], ["Pt", "2n", 0.2505, 0.5, 0.5628], ["Pt", "2n", 0.3192, 0.5, 0.1204]], "relaxed_in": "r²SCAN", "starting_structure": "a calculated one from the Alexandria database"}, "values": {"filled_shells": {"V 3d": {"electrons_per_atom": 3.8, "centre_eV": -2.47, "lower_mark_eV": -5.4, "upper_mark_eV": -0.4}, "Pd 4d": {"electrons_per_atom": 9.3, "centre_eV": -2.67, "lower_mark_eV": -5.0, "upper_mark_eV": -0.7}, "Pt 5d": {"electrons_per_atom": 8.9, "centre_eV": -3.69, "lower_mark_eV": -5.6, "upper_mark_eV": -1.1}}, "states_at_the_fermi_level_per_eV_per_atom": 0.86, "mean_states_per_eV_per_atom_in_ranges_from_the_fermi_level": {"−1.5 to 0 eV": 1.3, "−0.3 to 0 eV": 0.88, "0 to 0.3 eV": 0.71, "0 to 1.5 eV": 0.73}, "shares_at_the_fermi_level_percent": {"Pd 4d": 36, "Pt 5d": 26, "V 3d": 25, "the rest": 13}, "states_at_the_fermi_level_per_eV_per_atom_of_its_element": {"V 3d": 1.18, "Pd 4d": 0.68, "Pt 5d": 0.61}}, "ground_state": {"method": "r²SCAN", "program": "our DFT code", "energy_above_hull_meV_per_atom": 79, "magnetic_order": "antiferromagnetic"}, "notes_on_the_results": {"notes": ["Within 1.5 eV of the Fermi level the density of states, per eV and atom and averaged over about 0.1 eV, is highest (1.64) at −1.10 eV. Within 1.5 eV of the Fermi level it is lowest (0.61) at +0.55 eV.", "The remaining notes are on the crystal's structure and ground state.", "Only some starts reach its moments, and DFT often gives such a metal moments that the real one lacks, so this one's may not be real."]}, "run_times": {"this_property": ["Our DFT code, r²SCAN single point with density of states (22 atoms, 196 k-points, 1,352-point k-mesh for the density of states, spin-polarised): 4.2 min on 16 vCPUs (Intel Xeon)."]}}